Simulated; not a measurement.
{"formula": "Mg2GaVO6", "space_group": "R3", "property": "orbital make-up of the electronic states", "method": {"name": "r²SCAN, with Löwdin's projections of the states", "program": "our DFT code", "known_error": "In our tests on 61 crystals, our DFT code and VASP agreed within 0.05 eV on a centre and 1 point on a share nine times in ten, but another choice of orbitals often changes a share by 10 to 60% of itself, and typically moves a centre by 0.1 eV, or by 0.3 for an early metal's d and 0.7 for a metal's p."}, "notes": ["Our DFT code projects the states on free atoms' orbitals, made orthogonal by Löwdin's method, and our own script averages over energy, so counts and shares are approximate.", "A shell's centre is the mean energy of the middle 80% of its filled states, over all its element's atoms, and its marks are the means around their 10% and 90% points. Its count includes its share of the bonds, so a formally empty shell has one too.", "What a shell has below the lowest energy that is counted, as in the 2s bands of N, O and F, is left out, so its count can be short.", "Energies are from the valence-band top, and states are counted down to −12 eV, or −17 for Ga 4s. A shell may have gaps between its marks, so its centre is a mean and needn't be a level. Weight in a distant band can pull a mark far out, and the centre too.", "The shares of the highest filled and the lowest empty state are means over any states that are degenerate with them. Those within 0.3 eV can differ, since a flatter band nearby can outweigh that state.", "The rest of the states lies in shells that aren't named, such as most elements' outer s, or in no orbital, as between the atoms. Most metals' empty p shells aren't projected on, so their neighbours' counts and shares take in part of that weight.", "The remaining notes are on the crystal's structure and ground state.", "In our tests on thirteen oxides of pentavalent V, the gap in r²SCAN was from 13% narrower than the measured one to 30% wider, and more often wider."], "values": {"filled_shells": {"Ga 4s": {"electrons_per_atom": 0.5, "centre_eV": -5.42, "lower_mark_eV": -5.9, "upper_mark_eV": -2.7}, "Ga 4p": {"electrons_per_atom": 0.8, "centre_eV": -3.52, "lower_mark_eV": -4.9, "upper_mark_eV": -1.3}, "V 3d": {"electrons_per_atom": 2.8, "centre_eV": -3.51, "lower_mark_eV": -4.9, "upper_mark_eV": -1.4}, "O 2p": {"electrons_per_atom": 5.1, "centre_eV": -2.22, "lower_mark_eV": -4.6, "upper_mark_eV": -0.5}}, "shares_within_0.3_eV_of_the_valence_band_top_percent": {"O 2p": 96, "V 3d": 1, "the rest": 2}, "shares_within_0.3_eV_of_the_conduction_band_bottom_percent": {"V 3d": 71, "O 2p": 21, "Ga 4s": 3, "Ga 4p": 1, "the rest": 4}, "shares_of_the_highest_filled_state_percent": {"O 2p": 97, "the rest": 2}, "shares_of_the_lowest_empty_state_percent": {"V 3d": 74, "O 2p": 13, "Ga 4s": 5, "the rest": 8}}, "structure": {"cell": {"a": 5.047, "c": 13.56}, "sites": [["Mg", "3a", 0, 0, 0], ["Mg", "3a", 0, 0, 0.4943], ["Ga", "3a", 0, 0, 0.7234], ["V", "3a", 0, 0, 0.21], ["O", "9b", 0.0047, 0.3748, 0.9326], ["O", "9b", 0.0438, 0.682, 0.77]], "relaxed_in": "r²SCAN", "starting_structure": "a calculated one from the Alexandria database"}, "ground_state": {"method": "r²SCAN", "program": "our DFT code", "energy_above_hull_meV_per_atom": 101, "magnetic_order": "none"}, "run_times": {"this_property": ["Our DFT code, r²SCAN single point with density of states (10 atoms, 6×6×6 k-mesh, 13×13×13 k-mesh for the density of states): 22 s on 16 vCPUs (AMD EPYC)."]}}